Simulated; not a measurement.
{"formula": "LiPdBr6", "space_group": "C2/m", "property": "relaxed structure and formation energy", "method": {"name": "r²SCAN+rVV10", "program": "dft", "known_error": "On layered crystals in our tests, it missed measured formation enthalpies by 0.08 eV per atom and volumes by 1.9% on average. Its competing phases and elements may have used any of our builds. Put on one zero, their energies agreed within 0.13 meV per atom in nine of ten, but about one magnetic run in fifty ended in another state."}, "notes": ["The hull is built from a list of measured and predicted phases of these elements, in the same method. Most of those were relaxed by a learned potential and then loosely by DFT, which in a few left the potential's cell as it was.", "In our tests the cohesive energies of 22 transition metals missed by 0.4 eV per atom on average, and a compound carries its elements' errors in proportion.", "The states at the Fermi level are averaged over about 0.1 eV.", "A label such as Br1 counts that element's sites, in the structure's order.", "Through its 4 Br, Li shares edges with 2 Pd. Through its 6 Br, Pd shares edges with 2 Li.", "The formation energy is relative to bcc Li, fcc Pd (ferromagnetic in r²SCAN+rVV10, unlike the real metal; the moments lower that metal by about 10 meV per Pd atom) and solid Br₂.", "Our list of phases has no other structure of this formula, so none was compared."], "caution": "Some of these results are doubtful; see the notes after them.", "structure": {"cell": {"a": 9.513, "b": 10.243, "c": 7.111, "beta": 130.8}, "sites": [["Li", "2a", 0, 0, 0], ["Pd", "2d", 0, 0.5, 0.5], ["Br", "4i", 0.4142, 0, 0.7736], ["Br", "8j", 0.241, 0.3302, 0.7454]], "relaxed_in": "r²SCAN+rVV10", "before_relaxation": {"source": "a calculated one from the Alexandria database", "space_group": "C2/m", "cell": {"a": 9.724, "b": 11.545, "c": 7.181, "beta": 131.13}, "sites": [["Li", "2a", 0, 0, 0], ["Pd", "2d", 0, 0.5, 0.5], ["Br", "4i", 0.4134, 0, 0.7737], ["Br", "8j", 0.2419, 0.3486, 0.743]]}}, "values": {"formation_energy_eV_per_atom": -0.487, "energy_above_hull_meV_per_atom": 134, "cohesive_energy_eV_per_atom": 2.36, "band_gap_eV": 0.0, "states_at_fermi_level_per_eV_per_atom": 0.24, "unenhanced_sommerfeld_coefficient_mJ_per_K2_per_mol_of_atoms": 0.57, "density_g_per_cm3": 3.75, "volume_Å3_per_atom": 32.78, "magnetic_order": "none", "dimensions_of_bonding": 2, "is_polar": false, "nearest_neighbours_Å": {"Pd–Br": 2.47, "Br–Br": 2.48, "Li–Br": 2.56}, "neighbours": {"Li": "4 Br at 2.56 Å [LiBr₄ square, angles 86 to 94°]", "Pd": "6 Br (4 at 2.47 and 2 at 2.55 Å) [PdBr₆ octahedron, angles 86 to 94°]", "Br1": "1 Br at 2.48 Å and 1 Pd at 2.55 Å (Br–Br–Pd 136°)", "Br2": "1 Pd at 2.47 Å and 1 Li at 2.56 Å"}, "shortest_distances_of_other_pairs_Å": {"Li–Pd": 3.63}, "lowest_mixture_of_other_formulas": [{"formula": "Li2PdBr6", "space_group": "P-31m", "share_of_atoms": 0.562, "formation_energy_eV_per_atom": -0.948, "structure_is_by_analogy": true}, {"formula": "PdBr3", "space_group": "C2/c", "share_of_atoms": 0.25, "formation_energy_eV_per_atom": -0.351, "structure_is_by_analogy": true}, {"formula": "Br2", "share_of_atoms": 0.188}], "energy_above_that_mixture_meV_per_atom": 134}, "notes_on_the_results": {"notes": ["DFT reaches this structure both by itself and after a learned potential has taken the relaxation's first steps. No distortion of lower symmetry was looked for, except any that an order of spins or orbitals brings, so the crystal may be unstable against one.", "The strongest bonds, judged by their lengths, form layers, and the shortest contact between those is Br–Br at 3.71 Å.", "No lower state came from starting with parallel spins. The first, coarse run had moments, which died in the relaxation.", "In our runs, under 1% of the halogen-rich crystals that began from a measured structure were metals without moments. So the real crystal may distort, split its valences or take moments, and have a gap, though HSE06 seldom opened one in such a metal's own structure."]}, "run_times": {"relaxation_and_ground_state": ["The learned potential PET-MAD, first guess at the structure, which DFT may not use (8 atoms): 13 s on 4 vCPUs (AMD EPYC).", "r²SCAN+rVV10 single point, 3 runs (8 atoms): from 4 s (5×5×5 k-mesh, light settings) to 19 s (36 k-points, spin-polarised) on 4 vCPUs, summing to 33 s.", "r²SCAN+rVV10 single point, 2 runs (8 atoms, 5×5×5 k-mesh, spin-polarised, light settings): 5 to 6 s each on 16 vCPUs (AMD EPYC).", "r²SCAN+rVV10 relaxation, 7 runs (8 atoms): from 9 s (60 k-points, spin-polarised, 2 steps) to 44 s (60 k-points, spin-polarised, 7 steps) on 16 vCPUs, summing to 2.3 min.", "r²SCAN+rVV10 single point with band energies (8 atoms, 168 k-points, bands at 258 k-points): 6 s on 16 vCPUs (AMD EPYC).", "Together these used 45 vCPU-minutes."]}}